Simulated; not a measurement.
{"material": "amorphous Ga₀.₈Hf₀.₂O₁.₆ on 4H-SiC", "family": "amorphous insulators on GaN and silicon carbide", "design": {"channel": "4H-SiC", "host": "Ga", "guest": "Hf", "share": 0.2, "nitrogen": 0}, "what": "one periodic stack of amorphous Ga₀.₈Hf₀.₂O₁.₆ and 4H-SiC(0001), with two interfaces", "formula": "Ga32Hf8C120H24O76Si120", "method": "Quenched from the melt with the learned potential PET-MAD, and partly relaxed in r²SCAN with the channel's inner planes held. The barriers use this stack's line-up, HSE06 edges for the channel, and dielectric-dependent PBE0 edges for the vibrating glass. The channel is two mirrored halves, whose backs are capped with hydrogen and face each other across a gap.", "check_against_measurements": {"summary": "Barriers for holes were compared with 18 photoemission values from three groups, mostly of simple oxides on GaN. A change of insulator within one group's values was 0.63 eV off, against 1.03 eV for predicting no change, but among the metal oxides alone it was hardly better than predicting no change. Barriers for electrons failed the same check (1.6 eV off, no better than no change), and oxynitrides, the interface's own dipole and the other properties are unchecked.", "properties": {"barrier for holes": {"bar": "missed, with an error in a change of 0.63 eV, where 0.5 was allowed and predicting no change gives 1.03", "least_change_taken_as_resolved": "0.65 eV"}}, "failed": {"barrier for electrons": "an error in a change of 1.63 eV, against a bar of 0.50 and 1.60 for predicting no change"}}, "known_limit": "Against 12 measured cases on GaN and SiC, ten of this method's conduction edges were within about 0.8 eV, as often high as low. MgO's was about 3 eV too low, and that of an oxide of Al and Ti 1.5 eV too high. So a change in the barrier for electrons between insulators was no better than predicting none.", "caveats": ["By our own rule, a cell is partly crystallised if its cations' strongest Bragg peak is over half a perfect crystal's. Glassy ones have 0.15 to 0.4 of it, and some lie between.", "The hybrid's gaps of these glasses can miss those of real films by about 2 eV either way. Silica's is 9.9 eV against a measured 8.9 (Afanas'ev and Stesmans, 2000), and MgO's barriers on GaN are 2.3 eV for holes and 0.1 for electrons, against a measured 1.2 and 2.8 (Supardan and colleagues, 2019)."], "quench_ps": 13.8, "partly_crystallised": false, "strongest_bragg_peak_of_the_cations": 0.263, "barriers_ev": {"electrons": -0.857, "holes": 2.794}, "r2scan_gap_at_one_k_point_ev": 1.666, "largest_force_left_ev_angstrom": 0.11, "structure_from_learned_potential": {"lattice_angstrom": [[9.228, 5.328, 0.0], [-9.228, 5.328, 0.0], [0.0, 0.0, 45.195]], "sites_fractional": [["Si", 0.0021, 0.503, 0.6072], ["Si", 0.1691, 0.8361, 0.6057], ["Si", 0.0071, 0.0012, 0.6077], ["Si", 0.1643, 0.3313, 0.6077], ["Si", 0.3359, 0.67, 0.6067], ["Si", 0.3362, 0.1699, 0.6056], ["Si", 0.5014, 0.501, 0.605], ["Si", 0.6687, 0.839, 0.6077], ["Si", 0.4999, 0.0005, 0.6051], ["Si", 0.6671, 0.3357, 0.606], ["Si", 0.8344, 0.6684, 0.6062], ["Si", 0.8372, 0.1711, 0.6059], ["C", 0.1695, 0.6691, 0.5929], ["C", 0.3349, 0.0024, 0.5916], ["C", 0.1691, 0.1687, 0.5925], ["C", 0.3324, 0.5006, 0.5936], ["C", 0.5015, 0.8349, 0.5923], ["C", 0.5018, 0.3353, 0.5917], ["C", 0.6673, 0.671, 0.5927], ["C", 0.8378, 0.0025, 0.5937], ["C", 0.6679, 0.1683, 0.5928], ["C", 0.8343, 0.5006, 0.5925], ["C", 0.0019, 0.834, 0.5925], ["C", 0.0018, 0.3362, 0.5925], ["Si", 0.1671, 0.667, 0.5509], ["Si", 0.3333, 0.0003, 0.5503], ["Si", 0.1668, 0.1669, 0.5509], ["Si", 0.3327, 0.4999, 0.5511], ["Si", 0.5002, 0.8333, 0.5507], ["Si", 0.5002, 0.3336, 0.5503], ["Si", 0.6669, 0.668, 0.5509], ["Si", 0.8343, 0.0001, 0.5513], ["Si", 0.6669, 0.1671, 0.5507], ["Si", 0.8335, 0.4999, 0.5509], ["Si", 0.0003, 0.8336, 0.5508], ["Si", 0.0003, 0.3338, 0.5509], ["C", 0.1667, 0.5, 0.5368], ["C", 0.3333, 0.8333, 0.5368], ["C", 0.1667, 1.0, 0.5368], ["C", 0.3333, 0.3333, 0.5368], ["C", 0.5, 0.6667, 0.5368], ["C", 0.5, 0.1667, 0.5368], ["C", 0.6667, 0.5, 0.5368], ["C", 0.8333, 0.8333, 0.5368], ["C", 0.6667, 1.0, 0.5368], ["C", 0.8333, 0.3333, 0.5368], ["C", 0.0, 0.6667, 0.5368], ["C", 0.0, 0.1667, 0.5368], ["Si", 0.1667, 0.5, 0.4949], ["Si", 0.3333, 0.8333, 0.4949], ["Si", 0.1667, 1.0, 0.4949], ["Si", 0.3333, 0.3333, 0.4949], ["Si", 0.5, 0.6667, 0.4949], ["Si", 0.5, 0.1667, 0.4949], ["Si", 0.6667, 0.5, 0.4949], ["Si", 0.8333, 0.8333, 0.4949], ["Si", 0.6667, 1.0, 0.4949], ["Si", 0.8333, 0.3333, 0.4949], ["Si", 0.0, 0.6667, 0.4949], ["Si", 0.0, 0.1667, 0.4949], ["C", 0.1667, 0.6667, 0.481], ["C", 0.3333, 0.0, 0.481], ["C", 0.1667, 0.1667, 0.481], ["C", 0.3333, 0.5, 0.481], ["C", 0.5, 0.8333, 0.481], ["C", 0.5, 0.3333, 0.481], ["C", 0.6667, 0.6667, 0.481], ["C", 0.8333, 0.0, 0.481], ["C", 0.6667, 0.1667, 0.481], ["C", 0.8333, 0.5, 0.481], ["C", 0.0, 0.8333, 0.481], ["C", 0.0, 0.3333, 0.481], ["Si", 0.1667, 0.6667, 0.4392], ["Si", 0.3333, 0.0, 0.4392], ["Si", 0.1667, 0.1667, 0.4392], ["Si", 0.3333, 0.5, 0.4392], ["Si", 0.5, 0.8333, 0.4392], ["Si", 0.5, 0.3333, 0.4392], ["Si", 0.6667, 0.6667, 0.4392], ["Si", 0.8333, 0.0, 0.4392], ["Si", 0.6667, 0.1667, 0.4392], ["Si", 0.8333, 0.5, 0.4392], ["Si", 0.0, 0.8333, 0.4392], ["Si", 0.0, 0.3333, 0.4392], ["C", 1.0, 0.5, 0.4254], ["C", 0.1667, 0.8333, 0.4254], ["C", 0.0, 0.0, 0.4254], ["C", 0.1667, 0.3333, 0.4254], ["C", 0.3333, 0.6667, 0.4254], ["C", 0.3333, 0.1667, 0.4254], ["C", 0.5, 0.5, 0.4254], ["C", 0.6667, 0.8333, 0.4254], ["C", 0.5, 1.0, 0.4254], ["C", 0.6667, 0.3333, 0.4254], ["C", 0.8333, 0.6667, 0.4254], ["C", 0.8333, 0.1667, 0.4254], ["Si", 1.0, 0.5, 0.3835], ["Si", 0.1667, 0.8333, 0.3835], ["Si", 0.0, 0.0, 0.3835], ["Si", 0.1667, 0.3333, 0.3835], ["Si", 0.3333, 0.6667, 0.3835], ["Si", 0.3333, 0.1667, 0.3835], ["Si", 0.5, 0.5, 0.3835], ["Si", 0.6667, 0.8333, 0.3835], ["Si", 0.5, 1.0, 0.3835], ["Si", 0.6667, 0.3333, 0.3835], ["Si", 0.8333, 0.6667, 0.3835], ["Si", 0.8333, 0.1667, 0.3835], ["C", 0.1667, 0.6667, 0.3696], ["C", 0.3333, 0.0, 0.3696], ["C", 0.1667, 0.1667, 0.3696], ["C", 0.3333, 0.5, 0.3696], ["C", 0.5, 0.8333, 0.3696], ["C", 0.5, 0.3333, 0.3696], ["C", 0.6667, 0.6667, 0.3696], ["C", 0.8333, 0.0, 0.3696], ["C", 0.6667, 0.1667, 0.3696], ["C", 0.8333, 0.5, 0.3696], ["C", 0.0, 0.8333, 0.3696], ["C", 0.0, 0.3333, 0.3696], ["H", 0.1667, 0.6667, 0.3459], ["H", 0.3333, 0.0, 0.3459], ["H", 0.1667, 0.1667, 0.3459], ["H", 0.3333, 0.5, 0.3459], ["H", 0.5, 0.8333, 0.3459], ["H", 0.5, 0.3333, 0.3459], ["H", 0.6667, 0.6667, 0.3459], ["H", 0.8333, 0.0, 0.3459], ["H", 0.6667, 0.1667, 0.3459], ["H", 0.8333, 0.5, 0.3459], ["H", 0.0, 0.8333, 0.3459], ["H", 0.0, 0.3333, 0.3459], ["Si", 0.002, 0.502, 0.9999], ["Si", 0.1658, 0.8326, 0.0004], ["Si", 0.0001, 0.0014, 0.0001], ["Si", 0.1632, 0.3322, 0.9998], ["Si", 0.3335, 0.6713, 0.9992], ["Si", 0.328, 0.1665, 0.0012], ["Si", 0.5007, 0.5037, 0.0001], ["Si", 0.6621, 0.8343, 0.9984], ["Si", 0.502, 0.005, 0.9996], ["Si", 0.6618, 0.3334, 0.9986], ["Si", 0.8339, 0.6709, 0.9992], ["Si", 0.8354, 0.1737, 0.9981], ["C", 0.1675, 0.6684, 0.0144], ["C", 0.3324, 0.001, 0.0136], ["C", 0.1631, 0.1667, 0.0149], ["C", 0.3326, 0.5023, 0.0126], ["C", 0.5, 0.8359, 0.0137], ["C", 0.497, 0.3352, 0.0141], ["C", 0.667, 0.6703, 0.0131], ["C", 0.8309, 0.0009, 0.0119], ["C", 0.6677, 0.1709, 0.0135], ["C", 0.8318, 0.502, 0.0123], ["C", 0.9992, 0.8343, 0.0139], ["C", 0.0003, 0.3358, 0.0143], ["Si", 0.1671, 0.6668, 0.0557], ["Si", 0.3333, 0.0001, 0.0555], ["Si", 0.1658, 0.1666, 0.0561], ["Si", 0.333, 0.5003, 0.0552], ["Si", 0.5003, 0.8339, 0.0554], ["Si", 0.4996, 0.3337, 0.0557], ["Si", 0.6669, 0.6676, 0.0554], ["Si", 0.8325, 0.0001, 0.0548], ["Si", 0.6672, 0.1677, 0.0551], ["Si", 0.833, 0.5002, 0.0549], ["Si", 0.9998, 0.8333, 0.0557], ["Si", 0.9998, 0.3336, 0.0556], ["C", 0.1667, 0.5, 0.0695], ["C", 0.3333, 0.8333, 0.0695], ["C", 0.1667, 1.0, 0.0695], ["C", 0.3333, 0.3333, 0.0695], ["C", 0.5, 0.6667, 0.0695], ["C", 0.5, 0.1667, 0.0695], ["C", 0.6667, 0.5, 0.0695], ["C", 0.8333, 0.8333, 0.0695], ["C", 0.6667, 1.0, 0.0695], ["C", 0.8333, 0.3333, 0.0695], ["C", 0.0, 0.6667, 0.0695], ["C", 0.0, 0.1667, 0.0695], ["Si", 0.1667, 0.5, 0.1114], ["Si", 0.3333, 0.8333, 0.1114], ["Si", 0.1667, 1.0, 0.1114], ["Si", 0.3333, 0.3333, 0.1114], ["Si", 0.5, 0.6667, 0.1114], ["Si", 0.5, 0.1667, 0.1114], ["Si", 0.6667, 0.5, 0.1114], ["Si", 0.8333, 0.8333, 0.1114], ["Si", 0.6667, 1.0, 0.1114], ["Si", 0.8333, 0.3333, 0.1114], ["Si", 0.0, 0.6667, 0.1114], ["Si", 0.0, 0.1667, 0.1114], ["C", 0.1667, 0.6667, 0.1254], ["C", 0.3333, 0.0, 0.1254], ["C", 0.1667, 0.1667, 0.1254], ["C", 0.3333, 0.5, 0.1254], ["C", 0.5, 0.8333, 0.1254], ["C", 0.5, 0.3333, 0.1254], ["C", 0.6667, 0.6667, 0.1254], ["C", 0.8333, 0.0, 0.1254], ["C", 0.6667, 0.1667, 0.1254], ["C", 0.8333, 0.5, 0.1254], ["C", 0.0, 0.8333, 0.1254], ["C", 0.0, 0.3333, 0.1254], ["Si", 0.1667, 0.6667, 0.1671], ["Si", 0.3333, 0.0, 0.1671], ["Si", 0.1667, 0.1667, 0.1671], ["Si", 0.3333, 0.5, 0.1671], ["Si", 0.5, 0.8333, 0.1671], ["Si", 0.5, 0.3333, 0.1671], ["Si", 0.6667, 0.6667, 0.1671], ["Si", 0.8333, 0.0, 0.1671], ["Si", 0.6667, 0.1667, 0.1671], ["Si", 0.8333, 0.5, 0.1671], ["Si", 0.0, 0.8333, 0.1671], ["Si", 0.0, 0.3333, 0.1671], ["C", 1.0, 0.5, 0.1809], ["C", 0.1667, 0.8333, 0.1809], ["C", 0.0, 0.0, 0.1809], ["C", 0.1667, 0.3333, 0.1809], ["C", 0.3333, 0.6667, 0.1809], ["C", 0.3333, 0.1667, 0.1809], ["C", 0.5, 0.5, 0.1809], ["C", 0.6667, 0.8333, 0.1809], ["C", 0.5, 1.0, 0.1809], ["C", 0.6667, 0.3333, 0.1809], ["C", 0.8333, 0.6667, 0.1809], ["C", 0.8333, 0.1667, 0.1809], ["Si", 1.0, 0.5, 0.2228], ["Si", 0.1667, 0.8333, 0.2228], ["Si", 0.0, 0.0, 0.2228], ["Si", 0.1667, 0.3333, 0.2228], ["Si", 0.3333, 0.6667, 0.2228], ["Si", 0.3333, 0.1667, 0.2228], ["Si", 0.5, 0.5, 0.2228], ["Si", 0.6667, 0.8333, 0.2228], ["Si", 0.5, 1.0, 0.2228], ["Si", 0.6667, 0.3333, 0.2228], ["Si", 0.8333, 0.6667, 0.2228], ["Si", 0.8333, 0.1667, 0.2228], ["C", 0.1667, 0.6667, 0.2368], ["C", 0.3333, 0.0, 0.2368], ["C", 0.1667, 0.1667, 0.2368], ["C", 0.3333, 0.5, 0.2368], ["C", 0.5, 0.8333, 0.2368], ["C", 0.5, 0.3333, 0.2368], ["C", 0.6667, 0.6667, 0.2368], ["C", 0.8333, 0.0, 0.2368], ["C", 0.6667, 0.1667, 0.2368], ["C", 0.8333, 0.5, 0.2368], ["C", 0.0, 0.8333, 0.2368], ["C", 0.0, 0.3333, 0.2368], ["H", 0.1667, 0.6667, 0.2605], ["H", 0.3333, 0.0, 0.2605], ["H", 0.1667, 0.1667, 0.2605], ["H", 0.3333, 0.5, 0.2605], ["H", 0.5, 0.8333, 0.2605], ["H", 0.5, 0.3333, 0.2605], ["H", 0.6667, 0.6667, 0.2605], ["H", 0.8333, 0.0, 0.2605], ["H", 0.6667, 0.1667, 0.2605], ["H", 0.8333, 0.5, 0.2605], ["H", 0.0, 0.8333, 0.2605], ["H", 0.0, 0.3333, 0.2605], ["Ga", 0.0074, 0.2579, 0.6702], ["Hf", 0.6034, 0.4074, 0.7768], ["Hf", 0.1436, 0.1713, 0.9334], ["O", 0.448, 0.8157, 0.6975], ["Ga", 0.5096, 0.8716, 0.9406], ["O", 0.5834, 0.9616, 0.7592], ["Hf", 0.8447, 0.4382, 0.8225], ["Ga", 0.0152, 0.8372, 0.9414], ["Ga", 0.1811, 0.7992, 0.7313], ["O", 0.4973, 0.6554, 0.7468], ["O", 0.0151, 0.9984, 0.9636], ["O", 0.3967, 0.3458, 0.7458], ["O", 0.1559, 0.3217, 0.6436], ["O", 0.7497, 0.821, 0.7957], ["O", 0.7736, 0.4913, 0.8597], ["O", 0.1144, 0.9885, 0.9128], ["Ga", 0.6889, 0.5222, 0.6642], ["O", 0.1962, 0.4548, 0.7757], ["O", 0.0054, 0.9033, 0.8056], ["O", 0.5078, 0.0074, 0.9641], ["O", 0.3535, 0.8286, 0.9149], ["O", 0.661, 0.8505, 0.6441], ["O", 0.3441, 0.1669, 0.642], ["O", 0.6423, 0.1036, 0.6918], ["Hf", 0.5031, 0.0748, 0.7853], ["O", 0.9866, 0.146, 0.7485], ["Ga", 0.6596, 0.6659, 0.7256], ["O", 0.8163, 0.4996, 0.6901], ["Ga", 0.1806, 0.9456, 0.7917], ["O", 0.3601, 0.9714, 0.7386], ["O", 0.2943, 0.9442, 0.8651], ["O", 0.5292, 0.2869, 0.6976], ["O", 0.9487, 0.7997, 0.8616], ["Ga", 0.5279, 0.9806, 0.7213], ["Ga", 0.8791, 0.7673, 0.7756], ["O", 0.1512, 0.8165, 0.9643], ["Ga", 0.4835, 0.328, 0.9472], ["O", 0.6152, 0.0056, 0.8141], ["Ga", 0.8551, 0.8613, 0.8343], ["O", 0.6401, 0.3313, 0.963], ["O", 0.0111, 0.5046, 0.6426], ["Ga", 0.3496, 0.6492, 0.7213], ["O", 0.3116, 0.8773, 0.7989], ["Ga", 0.4466, 0.5965, 0.6669], ["O", 0.8432, 0.0122, 0.8536], ["O", 0.6397, 0.8151, 0.9606], ["O", 0.8299, 0.6629, 0.6415], ["Ga", 0.4465, 0.9974, 0.8907], ["O", 0.839, 0.1763, 0.6426], ["O", 0.5663, 0.2233, 0.7496], ["Ga", 0.6722, 0.6693, 0.9394], ["Ga", 0.4741, 0.3633, 0.8849], ["Ga", 0.5995, 0.8507, 0.7908], ["O", 0.1252, 0.4672, 0.9158], ["Ga", 0.7955, 0.1268, 0.831], ["O", 0.8954, 0.2662, 0.8011], ["Ga", 0.3218, 0.8317, 0.667], ["O", 0.8362, 0.6938, 0.9618], ["O", 0.6224, 0.6325, 0.6868], ["O", 0.8061, 0.2737, 0.8529], ["O", 0.1489, 0.0586, 0.7063], ["O", 0.6513, 0.3343, 0.6427], ["Ga", 0.7153, 0.3715, 0.7204], ["O", 0.621, 0.9798, 0.9036], ["Ga", 0.775, 0.655, 0.8798], ["Ga", 0.5136, 0.1647, 0.6652], ["O", 0.6912, 0.523, 0.7401], ["Ga", 0.7343, 0.3267, 0.885], ["O", 0.5172, 0.5107, 0.9629], ["Hf", 0.9835, 0.3151, 0.7611], ["O", 0.3417, 0.0119, 0.6848], ["O", 0.8272, 0.3693, 0.9177], ["O", 0.5318, 0.2143, 0.8871], ["Ga", 0.3704, 0.4739, 0.7667], ["O", 0.0171, 0.5073, 0.9643], ["O", 0.8347, 0.8269, 0.7368], ["O", 0.3197, 0.1737, 0.965], ["O", 0.0376, 0.7174, 0.9115], ["O", 0.8472, 0.1856, 0.9629], ["O", 0.1824, 0.8481, 0.6422], ["O", 0.3312, 0.1205, 0.7803], ["O", 0.636, 0.2787, 0.805], ["Hf", 0.2414, 0.6624, 0.7951], ["O", 0.4984, 0.0001, 0.6418], ["Ga", 0.9515, 0.3216, 0.9334], ["O", 0.8929, 0.0672, 0.6881], ["Ga", 0.1829, 0.0169, 0.6645], ["O", 0.0565, 0.5714, 0.8146], ["O", 0.4057, 0.42, 0.8551], ["Ga", 0.9622, 0.0148, 0.7205], ["O", 0.7968, 0.571, 0.7941], ["O", 0.0695, 0.8183, 0.7592], ["O", 0.0285, 0.0031, 0.6434], ["O", 0.3137, 0.5089, 0.6958], ["O", 0.3491, 0.6829, 0.6439], ["Ga", 0.5057, 0.5771, 0.8329], ["Ga", 0.9998, 0.5288, 0.6821], ["O", 0.339, 0.6883, 0.9629], ["Hf", 0.3614, 0.164, 0.7271], ["O", 0.6781, 0.702, 0.8498], ["Ga", 0.1194, 0.8682, 0.8829], ["O", 0.7847, 0.8091, 0.9092], ["O", 0.2424, 0.6816, 0.7495], ["O", 0.5054, 0.4978, 0.6415], ["O", 0.6306, 0.526, 0.9071], ["O", 0.9661, 0.1538, 0.9123], ["O", 0.1509, 0.7142, 0.6944], ["O", 0.4343, 0.69, 0.8103], ["O", 0.155, 0.3139, 0.9641], ["Ga", 0.8023, 0.9908, 0.8973], ["O", 0.01, 0.3773, 0.6986], ["Ga", 0.7201, 0.014, 0.6671], ["Hf", 0.1653, 0.6465, 0.9331], ["O", 0.8531, 0.3772, 0.7458], ["O", 0.4906, 0.4833, 0.7969], ["O", 0.3516, 0.2974, 0.9165]]}, "structure_after_r2scan": {"lattice_angstrom": [[9.228, 5.328, 0.0], [-9.228, 5.328, 0.0], [0.0, 0.0, 45.195]], "sites_fractional": [["Si", 0.0008, 0.4997, 0.6072], ["Si", 0.1676, 0.8326, 0.6056], ["Si", 0.0059, 0.9987, 0.6075], ["Si", 0.1632, 0.3284, 0.6077], ["Si", 0.3347, 0.667, 0.6066], ["Si", 0.3346, 0.167, 0.6057], ["Si", 0.5006, 0.4985, 0.6049], ["Si", 0.6672, 0.8353, 0.6076], ["Si", 0.4993, 0.998, 0.6052], ["Si", 0.6659, 0.3332, 0.606], ["Si", 0.834, 0.6662, 0.6064], ["Si", 0.8358, 0.1683, 0.606], ["C", 0.1682, 0.6662, 0.593], ["C", 0.334, 0.9998, 0.5918], ["C", 0.1682, 0.1664, 0.5925], ["C", 0.3317, 0.4982, 0.5937], ["C", 0.5005, 0.8325, 0.5924], ["C", 0.5005, 0.3327, 0.5918], ["C", 0.6669, 0.6685, 0.5928], ["C", 0.8366, 0.0001, 0.5939], ["C", 0.6672, 0.1662, 0.5929], ["C", 0.8335, 0.4986, 0.5927], ["C", 0.0008, 0.8317, 0.5925], ["C", 0.0006, 0.3335, 0.5926], ["Si", 0.1669, 0.6665, 0.5509], ["Si", 0.3332, 0.9999, 0.5504], ["Si", 0.1668, 0.1666, 0.5509], ["Si", 0.3325, 0.4995, 0.5511], ["Si", 0.5, 0.8329, 0.5506], ["Si", 0.5, 0.3331, 0.5503], ["Si", 0.6668, 0.6676, 0.5509], ["Si", 0.8341, 0.9997, 0.5513], ["Si", 0.6669, 0.1668, 0.5507], ["Si", 0.8333, 0.4995, 0.5509], ["Si", 0.0001, 0.8331, 0.5508], ["Si", 0.0001, 0.3332, 0.5509], ["C", 0.1667, 0.5, 0.5368], ["C", 0.3333, 0.8333, 0.5368], ["C", 0.1667, 1.0, 0.5368], ["C", 0.3333, 0.3333, 0.5368], ["C", 0.5, 0.6667, 0.5368], ["C", 0.5, 0.1667, 0.5368], ["C", 0.6667, 0.5, 0.5368], ["C", 0.8333, 0.8333, 0.5368], ["C", 0.6667, 1.0, 0.5368], ["C", 0.8333, 0.3333, 0.5368], ["C", 0.0, 0.6667, 0.5368], ["C", 0.0, 0.1667, 0.5368], ["Si", 0.1667, 0.5, 0.4949], ["Si", 0.3333, 0.8333, 0.4949], ["Si", 0.1667, 1.0, 0.4949], ["Si", 0.3333, 0.3333, 0.4949], ["Si", 0.5, 0.6667, 0.4949], ["Si", 0.5, 0.1667, 0.4949], ["Si", 0.6667, 0.5, 0.4949], ["Si", 0.8333, 0.8333, 0.4949], ["Si", 0.6667, 1.0, 0.4949], ["Si", 0.8333, 0.3333, 0.4949], ["Si", 0.0, 0.6667, 0.4949], ["Si", 0.0, 0.1667, 0.4949], ["C", 0.1667, 0.6667, 0.481], ["C", 0.3333, 0.0, 0.481], ["C", 0.1667, 0.1667, 0.481], ["C", 0.3333, 0.5, 0.481], ["C", 0.5, 0.8333, 0.481], ["C", 0.5, 0.3333, 0.481], ["C", 0.6667, 0.6667, 0.481], ["C", 0.8333, 0.0, 0.481], ["C", 0.6667, 0.1667, 0.481], ["C", 0.8333, 0.5, 0.481], ["C", 0.0, 0.8333, 0.481], ["C", 0.0, 0.3333, 0.481], ["Si", 0.1667, 0.6667, 0.4392], ["Si", 0.3333, 0.0, 0.4392], ["Si", 0.1667, 0.1667, 0.4392], ["Si", 0.3333, 0.5, 0.4392], ["Si", 0.5, 0.8333, 0.4392], ["Si", 0.5, 0.3333, 0.4392], ["Si", 0.6667, 0.6667, 0.4392], ["Si", 0.8333, 0.0, 0.4392], ["Si", 0.6667, 0.1667, 0.4392], ["Si", 0.8333, 0.5, 0.4392], ["Si", 0.0, 0.8333, 0.4392], ["Si", 0.0, 0.3333, 0.4392], ["C", 1.0, 0.5, 0.4254], ["C", 0.1667, 0.8333, 0.4254], ["C", 0.0, 0.0, 0.4254], ["C", 0.1667, 0.3333, 0.4254], ["C", 0.3333, 0.6667, 0.4254], ["C", 0.3333, 0.1667, 0.4254], ["C", 0.5, 0.5, 0.4254], ["C", 0.6667, 0.8333, 0.4254], ["C", 0.5, 1.0, 0.4254], ["C", 0.6667, 0.3333, 0.4254], ["C", 0.8333, 0.6667, 0.4254], ["C", 0.8333, 0.1667, 0.4254], ["Si", 1.0, 0.5, 0.3835], ["Si", 0.1667, 0.8333, 0.3835], ["Si", 0.0, 0.0, 0.3835], ["Si", 0.1667, 0.3333, 0.3835], ["Si", 0.3333, 0.6667, 0.3835], ["Si", 0.3333, 0.1667, 0.3835], ["Si", 0.5, 0.5, 0.3835], ["Si", 0.6667, 0.8333, 0.3835], ["Si", 0.5, 1.0, 0.3835], ["Si", 0.6667, 0.3333, 0.3835], ["Si", 0.8333, 0.6667, 0.3835], ["Si", 0.8333, 0.1667, 0.3835], ["C", 0.1667, 0.6667, 0.3696], ["C", 0.3333, 0.0, 0.3696], ["C", 0.1667, 0.1667, 0.3696], ["C", 0.3333, 0.5, 0.3696], ["C", 0.5, 0.8333, 0.3696], ["C", 0.5, 0.3333, 0.3696], ["C", 0.6667, 0.6667, 0.3696], ["C", 0.8333, 0.0, 0.3696], ["C", 0.6667, 0.1667, 0.3696], ["C", 0.8333, 0.5, 0.3696], ["C", 0.0, 0.8333, 0.3696], ["C", 0.0, 0.3333, 0.3696], ["H", 0.1667, 0.6667, 0.3459], ["H", 0.3333, 0.0, 0.3459], ["H", 0.1667, 0.1667, 0.3459], ["H", 0.3333, 0.5, 0.3459], ["H", 0.5, 0.8333, 0.3459], ["H", 0.5, 0.3333, 0.3459], ["H", 0.6667, 0.6667, 0.3459], ["H", 0.8333, 0.0, 0.3459], ["H", 0.6667, 0.1667, 0.3459], ["H", 0.8333, 0.5, 0.3459], ["H", 0.0, 0.8333, 0.3459], ["H", 0.0, 0.3333, 0.3459], ["Si", 0.0017, 0.5, 0.0003], ["Si", 0.1657, 0.8305, 0.0008], ["Si", 0.0004, 0.9995, 0.0004], ["Si", 0.1624, 0.3295, 0.0], ["Si", 0.333, 0.6692, 0.9997], ["Si", 0.3279, 0.1647, 0.0017], ["Si", 0.5003, 0.5018, 0.0004], ["Si", 0.662, 0.8322, 0.9989], ["Si", 0.5017, 0.003, 0.9998], ["Si", 0.6622, 0.3314, 0.999], ["Si", 0.8338, 0.669, 0.9997], ["Si", 0.8349, 0.1712, 0.9985], ["C", 0.1672, 0.6664, 0.0146], ["C", 0.3324, 0.9994, 0.0137], ["C", 0.1632, 0.1651, 0.0151], ["C", 0.3321, 0.5001, 0.0125], ["C", 0.4998, 0.8342, 0.0138], ["C", 0.4971, 0.3337, 0.0142], ["C", 0.6667, 0.6683, 0.0132], ["C", 0.8311, 0.9991, 0.012], ["C", 0.6674, 0.1688, 0.0136], ["C", 0.8319, 0.5004, 0.0123], ["C", 0.9992, 0.8326, 0.0141], ["C", 0.9999, 0.3339, 0.0144], ["Si", 0.167, 0.6665, 0.0559], ["Si", 0.3333, 0.9997, 0.0556], ["Si", 0.1657, 0.1663, 0.0561], ["Si", 0.3327, 0.4997, 0.0552], ["Si", 0.5002, 0.8336, 0.0555], ["Si", 0.4995, 0.3333, 0.0557], ["Si", 0.6668, 0.6672, 0.0555], ["Si", 0.8325, 0.9997, 0.0549], ["Si", 0.6671, 0.1674, 0.0552], ["Si", 0.833, 0.4998, 0.055], ["Si", 0.9997, 0.833, 0.0558], ["Si", 0.9998, 0.3332, 0.0556], ["C", 0.1667, 0.5, 0.0695], ["C", 0.3333, 0.8333, 0.0695], ["C", 0.1667, 1.0, 0.0695], ["C", 0.3333, 0.3333, 0.0695], ["C", 0.5, 0.6667, 0.0695], ["C", 0.5, 0.1667, 0.0695], ["C", 0.6667, 0.5, 0.0695], ["C", 0.8333, 0.8333, 0.0695], ["C", 0.6667, 1.0, 0.0695], ["C", 0.8333, 0.3333, 0.0695], ["C", 0.0, 0.6667, 0.0695], ["C", 0.0, 0.1667, 0.0695], ["Si", 0.1667, 0.5, 0.1114], ["Si", 0.3333, 0.8333, 0.1114], ["Si", 0.1667, 1.0, 0.1114], ["Si", 0.3333, 0.3333, 0.1114], ["Si", 0.5, 0.6667, 0.1114], ["Si", 0.5, 0.1667, 0.1114], ["Si", 0.6667, 0.5, 0.1114], ["Si", 0.8333, 0.8333, 0.1114], ["Si", 0.6667, 1.0, 0.1114], ["Si", 0.8333, 0.3333, 0.1114], ["Si", 0.0, 0.6667, 0.1114], ["Si", 0.0, 0.1667, 0.1114], ["C", 0.1667, 0.6667, 0.1254], ["C", 0.3333, 0.0, 0.1254], ["C", 0.1667, 0.1667, 0.1254], ["C", 0.3333, 0.5, 0.1254], ["C", 0.5, 0.8333, 0.1254], ["C", 0.5, 0.3333, 0.1254], ["C", 0.6667, 0.6667, 0.1254], ["C", 0.8333, 0.0, 0.1254], ["C", 0.6667, 0.1667, 0.1254], ["C", 0.8333, 0.5, 0.1254], ["C", 0.0, 0.8333, 0.1254], ["C", 0.0, 0.3333, 0.1254], ["Si", 0.1667, 0.6667, 0.1671], ["Si", 0.3333, 0.0, 0.1671], ["Si", 0.1667, 0.1667, 0.1671], ["Si", 0.3333, 0.5, 0.1671], ["Si", 0.5, 0.8333, 0.1671], ["Si", 0.5, 0.3333, 0.1671], ["Si", 0.6667, 0.6667, 0.1671], ["Si", 0.8333, 0.0, 0.1671], ["Si", 0.6667, 0.1667, 0.1671], ["Si", 0.8333, 0.5, 0.1671], ["Si", 0.0, 0.8333, 0.1671], ["Si", 0.0, 0.3333, 0.1671], ["C", 1.0, 0.5, 0.1809], ["C", 0.1667, 0.8333, 0.1809], ["C", 0.0, 0.0, 0.1809], ["C", 0.1667, 0.3333, 0.1809], ["C", 0.3333, 0.6667, 0.1809], ["C", 0.3333, 0.1667, 0.1809], ["C", 0.5, 0.5, 0.1809], ["C", 0.6667, 0.8333, 0.1809], ["C", 0.5, 1.0, 0.1809], ["C", 0.6667, 0.3333, 0.1809], ["C", 0.8333, 0.6667, 0.1809], ["C", 0.8333, 0.1667, 0.1809], ["Si", 1.0, 0.5, 0.2228], ["Si", 0.1667, 0.8333, 0.2228], ["Si", 0.0, 0.0, 0.2228], ["Si", 0.1667, 0.3333, 0.2228], ["Si", 0.3333, 0.6667, 0.2228], ["Si", 0.3333, 0.1667, 0.2228], ["Si", 0.5, 0.5, 0.2228], ["Si", 0.6667, 0.8333, 0.2228], ["Si", 0.5, 1.0, 0.2228], ["Si", 0.6667, 0.3333, 0.2228], ["Si", 0.8333, 0.6667, 0.2228], ["Si", 0.8333, 0.1667, 0.2228], ["C", 0.1667, 0.6667, 0.2368], ["C", 0.3333, 0.0, 0.2368], ["C", 0.1667, 0.1667, 0.2368], ["C", 0.3333, 0.5, 0.2368], ["C", 0.5, 0.8333, 0.2368], ["C", 0.5, 0.3333, 0.2368], ["C", 0.6667, 0.6667, 0.2368], ["C", 0.8333, 0.0, 0.2368], ["C", 0.6667, 0.1667, 0.2368], ["C", 0.8333, 0.5, 0.2368], ["C", 0.0, 0.8333, 0.2368], ["C", 0.0, 0.3333, 0.2368], ["H", 0.1667, 0.6667, 0.2605], ["H", 0.3333, 0.0, 0.2605], ["H", 0.1667, 0.1667, 0.2605], ["H", 0.3333, 0.5, 0.2605], ["H", 0.5, 0.8333, 0.2605], ["H", 0.5, 0.3333, 0.2605], ["H", 0.6667, 0.6667, 0.2605], ["H", 0.8333, 0.0, 0.2605], ["H", 0.6667, 0.1667, 0.2605], ["H", 0.8333, 0.5, 0.2605], ["H", 0.0, 0.8333, 0.2605], ["H", 0.0, 0.3333, 0.2605], ["Ga", 0.0047, 0.2454, 0.6699], ["Hf", 0.5905, 0.3824, 0.7767], ["Hf", 0.1456, 0.1664, 0.9338], ["O", 0.4397, 0.7981, 0.6978], ["Ga", 0.508, 0.8659, 0.9414], ["O", 0.5728, 0.9386, 0.7596], ["Hf", 0.8356, 0.4179, 0.8221], ["Ga", 0.0159, 0.8322, 0.9421], ["Ga", 0.1716, 0.7779, 0.7314], ["O", 0.4858, 0.6322, 0.747], ["O", 0.0177, 0.9956, 0.9639], ["O", 0.3823, 0.3182, 0.7462], ["O", 0.154, 0.3167, 0.6437], ["O", 0.7398, 0.7997, 0.7959], ["O", 0.7735, 0.4767, 0.8597], ["O", 0.1152, 0.9818, 0.9133], ["Ga", 0.6894, 0.518, 0.6637], ["O", 0.1857, 0.4307, 0.7757], ["O", 0.9951, 0.8784, 0.8058], ["O", 0.5073, 0.0036, 0.9642], ["O", 0.354, 0.8215, 0.9151], ["O", 0.6568, 0.8421, 0.6442], ["O", 0.3405, 0.16, 0.6424], ["O", 0.6391, 0.088, 0.6932], ["Hf", 0.4929, 0.0521, 0.7856], ["O", 0.9728, 0.1217, 0.7487], ["Ga", 0.65, 0.6457, 0.7261], ["O", 0.8118, 0.4884, 0.6903], ["Ga", 0.1708, 0.921, 0.7919], ["O", 0.3507, 0.9491, 0.7384], ["O", 0.2928, 0.9366, 0.8658], ["O", 0.5239, 0.2698, 0.698], ["O", 0.9462, 0.7892, 0.8626], ["Ga", 0.5221, 0.9624, 0.7215], ["Ga", 0.869, 0.7455, 0.7757], ["O", 0.1514, 0.8119, 0.9646], ["Ga", 0.4846, 0.3248, 0.9477], ["O", 0.6061, 0.9842, 0.8145], ["Ga", 0.8496, 0.8439, 0.8345], ["O", 0.6412, 0.3287, 0.9633], ["O", 0.0078, 0.4981, 0.6425], ["Ga", 0.3401, 0.6295, 0.7209], ["O", 0.3015, 0.8519, 0.799], ["Ga", 0.4462, 0.5921, 0.6665], ["O", 0.8379, 0.996, 0.8534], ["O", 0.6381, 0.81, 0.961], ["O", 0.8307, 0.661, 0.6419], ["Ga", 0.447, 0.9876, 0.8906], ["O", 0.8358, 0.1702, 0.6431], ["O", 0.5546, 0.1992, 0.7498], ["Ga", 0.6713, 0.6644, 0.9399], ["Ga", 0.4773, 0.3511, 0.8852], ["Ga", 0.5897, 0.8293, 0.7909], ["O", 0.1275, 0.4601, 0.9164], ["Ga", 0.7888, 0.1081, 0.8303], ["O", 0.8855, 0.245, 0.8001], ["Ga", 0.3151, 0.8191, 0.667], ["O", 0.8361, 0.6922, 0.9622], ["O", 0.6196, 0.623, 0.687], ["O", 0.8015, 0.2553, 0.8525], ["O", 0.1386, 0.0362, 0.7066], ["O", 0.6486, 0.3296, 0.6429], ["Ga", 0.709, 0.3547, 0.7197], ["O", 0.6214, 0.9739, 0.9037], ["Ga", 0.7739, 0.6412, 0.8802], ["Ga", 0.5057, 0.157, 0.6641], ["O", 0.6781, 0.5004, 0.7401], ["Ga", 0.7355, 0.3123, 0.885], ["O", 0.5176, 0.5072, 0.963], ["Hf", 0.9737, 0.2938, 0.7601], ["O", 0.3369, 0.0005, 0.6847], ["O", 0.8307, 0.3614, 0.9174], ["O", 0.5328, 0.2018, 0.887], ["Ga", 0.3598, 0.4501, 0.7664], ["O", 0.0176, 0.5043, 0.9645], ["O", 0.8259, 0.8066, 0.7371], ["O", 0.3198, 0.1722, 0.9654], ["O", 0.0358, 0.7094, 0.9121], ["O", 0.8461, 0.1814, 0.9632], ["O", 0.1783, 0.8403, 0.6423], ["O", 0.3231, 0.0964, 0.7816], ["O", 0.6256, 0.2574, 0.8052], ["Hf", 0.2321, 0.6379, 0.795], ["O", 0.4984, 0.9964, 0.6421], ["Ga", 0.9535, 0.3135, 0.9339], ["O", 0.8879, 0.0547, 0.688], ["Ga", 0.1769, 0.0045, 0.6639], ["O", 0.0473, 0.5495, 0.8141], ["O", 0.4065, 0.4054, 0.8556], ["Ga", 0.9519, 0.9941, 0.72], ["O", 0.7852, 0.5491, 0.7938], ["O", 0.06, 0.7939, 0.7596], ["O", 0.0263, 0.9993, 0.6433], ["O", 0.3116, 0.4946, 0.6948], ["O", 0.3454, 0.6768, 0.644], ["Ga", 0.5025, 0.5598, 0.8325], ["Ga", 0.9936, 0.514, 0.6818], ["O", 0.3384, 0.685, 0.9633], ["Hf", 0.3535, 0.1414, 0.7263], ["O", 0.6753, 0.6826, 0.8496], ["Ga", 0.1183, 0.8602, 0.8837], ["O", 0.7777, 0.7988, 0.909], ["O", 0.2316, 0.6584, 0.7494], ["O", 0.5042, 0.4931, 0.6414], ["O", 0.6321, 0.515, 0.9077], ["O", 0.9646, 0.144, 0.9126], ["O", 0.1451, 0.6985, 0.6943], ["O", 0.4259, 0.6687, 0.8106], ["O", 0.1517, 0.3072, 0.9642], ["Ga", 0.801, 0.9818, 0.8973], ["O", 0.0048, 0.3631, 0.6989], ["Ga", 0.7163, 0.0063, 0.6668], ["Hf", 0.1647, 0.6394, 0.9337], ["O", 0.8415, 0.3573, 0.7461], ["O", 0.4792, 0.4602, 0.7969], ["O", 0.354, 0.2896, 0.9166]]}, "definitions": "The barrier for holes is the channel's valence edge less the insulator's, and that for electrons is the insulator's conduction edge less the channel's. By our own rule, the glass's valence edge passes over one filled level for every 20 anions, which in oxides usually puts it 0.2 to 0.7 eV under the highest, and with nitrogen can put it further. Its conduction edge passes over up to as many empty levels that are spread over fewer than ten atoms.", "run_times": ["r²SCAN and HSE06 on the channel's crystal (8 atoms): 8 s on 16 vCPUs (Intel Xeon).", "melt, quench and vibrations of the glass with PET-MAD, 6 runs (117 atoms): 2,492 to 3,789 s each on 4 vCPUs (AMD EPYC).", "r²SCAN relaxation of the glass in the DFT code, 6 runs (117 atoms): 137 to 521 s each on 16 vCPUs (AMD EPYC, Intel Xeon).", "levels of the glass in the DFT code, once with HSE06 and twice with dielectric-dependent PBE0, 6 runs (117 atoms): 489 to 868 s each on 16 vCPUs (AMD EPYC).", "melt and quench of the insulator on the channel with PET-MAD, 10 runs (284 atoms): 675 to 10,077 s each on 16 vCPUs (AMD EPYC, Intel Xeon).", "r²SCAN relaxation of the stack in the DFT code, 10 runs (380 atoms): 184 to 358 s each on 16 vCPUs (AMD EPYC, Intel Xeon)."]}